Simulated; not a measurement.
{"formula": "KLi6TaO6", "space_group": "R-3m", "property": "lattice thermal conductivity", "of": {"temperature_K": 600}, "method": {"name": "the phonons' Boltzmann equation with three-phonon, four-phonon and isotope scattering, and wave-like tunnelling between branches, on forces from r²SCAN", "program": "The DFT code, phono3py 4.13 and FourPhonon 1.3, with our own scripts for the force constants", "known_error": "In our test of r²SCAN near 300 K on 7 crystals with such strongly damped phonons, it was typically a factor of 1.4 from the measured value, and mostly too low."}, "notes": ["The crystal is taken as perfectly ordered, and any mixing of its elements on one kind of site, as in a solid solution, would usually lower the conductivity, and greatly if their masses differ widely.", "The conductivity is a mean over directions, for the perfect lattice as it is at 0 K, whether or not that survives to this temperature.", "The force constants were fitted to the forces in 86 randomly displaced supercells, with Born charges found by perturbation theory with r²SCAN.", "The strongest bonds set the cubic forces' share, which says little of a loosely held atom.", "The carriers' medians are weighted by the heat that each mode carries, and that of the free path needn't be the product of the other two. These medians follow whichever modes still carry the heat, so more scattering can raise them.", "Branches are counted from the lowest at each wavevector.", "The phonons' mesh has 525 wavevectors, and a listed mode's share of the heat is that of all its equivalent wavevectors together. The modes nearest Γ also stand for the longer waves that the mesh misses, so their shares, and those of the lowest frequencies, depend on the mesh. The four-phonon rates are sampled at random, so the lifetime and share of a mode that is scattered mostly that way can be far off.", "Tunnelling between branches is in the conductivity, and is left out of the shares of the heat and of the medians.", "Wavevectors q are in the reciprocal axes of the conventional cell.", "The values leave out spin–orbit coupling.", "The remaining notes are on the crystal's structure and ground state.", "In a wide-gap oxide of Ti, V, Nb, Ta, Mo or W, the gap in r²SCAN is typically 0 to 15% below the measured edge of absorption, by our tests."], "caution": "Some of these results are doubtful; see the notes after them.", "values": {"conductivity_W_per_m_K": 3.6, "conductivity_by_axis_W_per_m_K": {"a": 3.5, "b": 3.5, "c": 3.7}, "isotopically_pure_conductivity_W_per_m_K": 3.6, "conductivity_in_100_nm_grains_W_per_m_K": 3.1, "conductivity_by_axis_within_one_100_nm_grain_W_per_m_K": {"a": 3.0, "b": 3.0, "c": 3.3}, "frequency_below_which_heat_is_carried_in_100_nm_grains_cm-1": {"50%": 87, "90%": 396}, "percent_of_heat_by_the_lowest_three_branches_in_100_nm_grains": 62, "lattice_thermal_diffusivity_mm2_per_s": 0.95, "isochoric_heat_capacity_MJ_per_m3_K": 3.81, "heat_carriers": {"median_free_path_nm": 9.9, "median_speed_km_per_s": 3.2, "median_lifetime_ps": 3.6, "percent_of_heat_capacity_that_carries_half_the_heat": 1.0}, "frequency_below_which_heat_is_carried_cm-1": {"50%": 75, "90%": 359}, "percent_of_heat_by_frequency_cm-1": {"0 to 50": 20, "50 to 100": 45, "100 to 150": 6, "150 to 200": 3, "200 to 250": 5, "250 to 300": 6, "300 to 350": 4, "350 to 400": 2, "400 to 450": 2, "450 to 500": 3, "over 500": 3}, "percent_of_heat_by_branch": {"1": 30, "2": 18, "3": 20, "4": 1, "5": 1, "6": 1, "7 to 42": 28}, "modes_that_carry_the_most_heat": [{"branch": 3, "at": "q = (1/5, 0, 0)", "equivalent_wavevectors": 6, "frequency_cm-1": 60, "speed_km_per_s": 6.1, "lifetime_ps": 11, "percent_of_heat": 9.6}, {"branch": 1, "at": "q = (1/5, 0, 0)", "equivalent_wavevectors": 6, "frequency_cm-1": 32, "speed_km_per_s": 3.6, "lifetime_ps": 17, "percent_of_heat": 5.2}, {"branch": 3, "at": "q = (0, 1/5, 1/7)", "equivalent_wavevectors": 6, "frequency_cm-1": 65, "speed_km_per_s": 5.0, "lifetime_ps": 6.5, "percent_of_heat": 3.1}, {"branch": 1, "at": "q = (0, 1/5, 1/7)", "equivalent_wavevectors": 6, "frequency_cm-1": 47, "speed_km_per_s": 3.9, "lifetime_ps": 9.8, "percent_of_heat": 2.8}, {"branch": 1, "at": "q = (1/5, 1/5, 1/7)", "equivalent_wavevectors": 12, "frequency_cm-1": 54, "speed_km_per_s": 3.5, "lifetime_ps": 6.2, "percent_of_heat": 2.2}, {"branch": 2, "at": "q = (1/5, 0, 0)", "equivalent_wavevectors": 6, "frequency_cm-1": 33, "speed_km_per_s": 3.5, "lifetime_ps": 7.4, "percent_of_heat": 2.2}, {"branch": 1, "at": "q = (1/5, 1/5, 2/7)", "equivalent_wavevectors": 12, "frequency_cm-1": 65, "speed_km_per_s": 3.7, "lifetime_ps": 5.5, "percent_of_heat": 2.1}, {"branch": 2, "at": "q = (1/5, 0, 1/7)", "equivalent_wavevectors": 6, "frequency_cm-1": 44, "speed_km_per_s": 3.9, "lifetime_ps": 5.9, "percent_of_heat": 1.7}], "heat_capacity_weighted_anharmonic_linewidth_percent_of_frequency": 4.5, "cubic_forces_at_classical_thermal_displacements_percent_of_harmonic": 29, "four_phonon_percent_of_heat_carrying_phonons_scattering": 17, "tunnelling_percent_of_conductivity": 21}, "structure": {"cell": {"a": 8.191, "c": 7.188}, "sites": [["K", "3a", 0, 0, 0], ["Li", "18g", 0.3441, 0, 0.5], ["Ta", "3b", 0, 0, 0.5], ["O", "18h", 0.1187, 0.8813, 0.6531]], "relaxed_in": "r²SCAN", "starting_structure": "a calculated one from the Materials Project"}, "ground_state": {"method": "r²SCAN", "program": "dft", "energy_above_hull_meV_per_atom": 0, "magnetic_order": "none"}, "notes_on_the_results": {"notes": ["The conductivity would be 22% higher without four-phonon scattering, and unchanged in the relaxation-time approximation.", "Our own correction for the longest sound waves, which phono3py's mesh samples poorly, gives 11% of the conductivity.", "The grains' walls are taken to scatter every phonon. The conductivity in grains includes 0.76 W/(m K) of tunnelling, which was calculated again with the walls' scattering added to the modes' widths. The values by axis within one grain include tunnelling.", "Tunnelling isn't calculated again for the mean values without four-phonon scattering and with one isotope of each element, but is held at 0.76 W/(m K).", "By the fitted force constants, the lowest optical mode at Γ is 103 cm⁻¹, moving the atoms mostly along c, with 85% of its kinetic energy on K; and the lowest mode of the waves that double the cell, at q = (1/2, 0, 1/2), is 64 cm⁻¹, moving the atoms mostly perpendicular to c, with 66% of its kinetic energy on Ta and 27% on O. A mode can be low because its atoms are heavy, so these shares needn't show which atom is held most loosely.", "At 600 K its phonons are strongly damped. Heat then also shifts their frequencies, which is left out, and can change the value by a third or more.", "A separate calculation of its harmonic spectrum, by frozen waves, found no imaginary mode at its own wavevectors."]}, "run_times": {"this_property": ["Drawing of randomly displaced supercells: 2 s on 4 vCPUs (AMD EPYC).", "r²SCAN single point, 60 runs: from 5 s (70 atoms, 6 k-points) to 11 s (70 atoms, 12 k-points) on 16 vCPUs (AMD EPYC), summing to 8.0 min.", "r²SCAN single point, 30 runs: from 10 s (56 atoms, 4 k-points) to 17 s (70 atoms, 4 k-points) on 4 vCPUs (AMD EPYC), summing to 6.4 min.", "r²SCAN DFPT permittivity and Born charges with their ground state (14 atoms, 80 k-points, further k-points of its own for the field's response): 10 s on 16 vCPUs (AMD EPYC).", "phono3py and FourPhonon, phonon Boltzmann transport with three-phonon scattering and randomly sampled four-phonon processes, after a fit of force constants to given forces (14 atoms, 525 three-phonon q-points): 3.5 min on 16 vCPUs (AMD EPYC).", "Together these used 3.5 vCPU-hours."]}}